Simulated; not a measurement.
{"formula": "EuGa2Se4", "space_group": "Fddd", "property": "the gap and the moments in a hybrid functional", "method": {"name": "a hybrid functional, starting from the crystal as relaxed in r²SCAN+rVV10", "program": "our DFT code", "settings": {"hybrid": "B3LYP"}, "run_in": "B3LYP", "as_run": ["Our DFT code calculated the crystal as relaxed in r²SCAN+rVV10, with no atom moved and in its magnetic order, in B3LYP, which has 20% exact exchange at every range, with parameters fitted to molecules."], "in_general": "Bands and any moments are made self-consistent in the hybrid from the ground state's magnetic order, with atoms held and without spin–orbit coupling. The less a crystal screens, the more exact exchange it needs. In our tests against 125 nonmagnetic solids' measured gaps, HSE06 was mostly nearer where PBE0 gave under 5 eV, which averaged 0.5 too wide. PBE0 was nearer above. Beyond 6.5 eV both fell short. Our DFT code gives the levels and the moments, and our own scripts find the band edges among them.", "caveats": ["With divalent europium a hybrid's gap can depend on the code. In HSE06, on the same structures of 18 such crystals, VASP's gap was 6 to about 75% narrower than that of our DFT code, with a median of 13%. The difference was mostly about 0.2 eV, so it matters most in narrow gaps. Our DFT code is probably nearer to HSE06's own result, since its all-electron and PAW gaps agreed within 3% in three such crystals, though no independent code has confirmed that."]}, "notes": ["Our DFT code calculated the crystal as relaxed in r²SCAN+rVV10, with no atom moved and in its magnetic order, in B3LYP, which has 20% exact exchange at every range, with parameters fitted to molecules."], "structure": {"origin_choice": 2, "cell": {"a": 12.751, "b": 21.216, "c": 21.424}, "sites": [["Eu", "8a", 0.125, 0.125, 0.125], ["Eu", "8b", 0.125, 0.125, 0.625], ["Eu", "16g", 0.125, 0.125, 0.373], ["Ga", "32h", 0.084, 0.3045, 0.2497], ["Ga", "32h", 0.1235, 0.2608, 0.7506], ["Se", "32h", 0.0013, 0.2501, 0.3362], ["Se", "32h", 0.0014, 0.2503, 0.6643], ["Se", "32h", -0.0005, 0.3429, 0.4988], ["Se", "32h", 0.015, 0.0823, 0.7512]], "relaxed_in": "r²SCAN+rVV10", "starting_structure": "a measured one from the Crystallography Open Database"}, "values": {"band_gap_by_B3LYP_in_eV": 2.22}, "notes_on_the_results": {"notes": ["Band gap (B3LYP): 2.22 eV, direct, at Γ. Both edges belong to the spin of the negative moments. The conduction bands are as low at a point near k = (0, 0.38, 0), to within 0.01 eV. r²SCAN+rVV10's own gap is 0.28 eV, and direct. Here k is in the reciprocal axes of the conventional cell. With divalent europium this gap depends on the code: VASP's is usually narrower than our DFT code's.", "Moments in B3LYP: Eu1 6.93 (6.89 before), Eu2 6.93 (6.90 before), Eu3 6.93 (6.89 before) μB, with a net moment of 0.00 μB per formula unit."]}, "run_times": {"this_calculation": ["Our DFT code, B3LYP single point (56 atoms, 4 k-points, spin-polarised): 2.6 min on 32 vCPUs (Intel Xeon).", "Our DFT code, B3LYP single point with band energies, 2 runs (56 atoms, 4 k-points, spin-polarised): 3.9 min (bands at 1 k-point) and 4.5 min (bands at 4 k-points) on 32 vCPUs (AMD EPYC).", "Together these used 5.8 vCPU-hours."]}}